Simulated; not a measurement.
{"formula": "HfZrIn2", "space_group": "P4/mmm", "property": "orbital make-up of the electronic states", "method": {"name": "r²SCAN, with Löwdin's projections of the states", "program": "our DFT code", "known_error": "In our tests on 61 crystals, our DFT code and VASP agreed within 0.05 eV on a centre and 1 point on a share nine times in ten, but another choice of orbitals often changes a share by 10 to 60% of itself, and typically moves a centre by 0.1 eV, or by 0.3 for an early metal's d and 0.7 for a metal's p."}, "notes": ["Our DFT code projects the states on free atoms' orbitals, made orthogonal by Löwdin's method, and our own script averages over energy, so counts and shares are approximate.", "A shell's centre is the mean energy of the middle 80% of its filled states, over all its element's atoms, and its marks are the means around their 10% and 90% points. Its count includes its share of the bonds, so a formally empty shell has one too.", "Energies are from the Fermi level, and states are counted down to −17 eV. A shell may have gaps between its marks, so its centre is a mean and needn't be a level. Weight in a distant band can pull a mark far out, and the centre too.", "Densities of states are of both spins, and are converged to about 5%, except beside narrow peaks and in dips. Those at the Fermi level are averaged over about 0.1 eV, so beside a steep edge they take in its tail.", "The rest of the states lies in shells that aren't named, such as most elements' outer s, or in no orbital, as between the atoms. Most metals' empty p shells aren't projected on, so their neighbours' counts and shares take in part of that weight.", "These states are calculated without spin–orbit coupling, which would split Hf 5d and In 5p."], "structure": {"cell": {"a": 4.414, "c": 4.441}, "sites": [["Hf", "1a", 0, 0, 0], ["Zr", "1c", 0.5, 0.5, 0], ["In", "2e", 0, 0.5, 0.5]], "relaxed_in": "r²SCAN", "starting_structure": "a calculated one from the Alexandria database"}, "values": {"filled_shells": {"Hf 5d": {"electrons_per_atom": 3.0, "centre_eV": -1.76, "lower_mark_eV": -5.2, "upper_mark_eV": -0.3}, "Zr 4d": {"electrons_per_atom": 3.2, "centre_eV": -1.65, "lower_mark_eV": -4.8, "upper_mark_eV": -0.3}, "In 5s": {"electrons_per_atom": 1.0, "centre_eV": -6.29, "lower_mark_eV": -8.6, "upper_mark_eV": -3.1}, "In 5p": {"electrons_per_atom": 2.3, "centre_eV": -3.0, "lower_mark_eV": -6.9, "upper_mark_eV": -0.9}}, "states_at_the_fermi_level_per_eV_per_atom": 0.56, "mean_states_per_eV_per_atom_in_ranges_from_the_fermi_level": {"−1.5 to 0 eV": 0.69, "−0.3 to 0 eV": 0.6, "0 to 0.3 eV": 0.54, "0 to 1.5 eV": 0.52}, "shares_at_the_fermi_level_percent": {"Hf 5d": 40, "Zr 4d": 37, "In 5p": 15, "In 5s": 2, "the rest": 5}, "states_at_the_fermi_level_per_eV_per_atom_of_its_element": {"Hf 5d": 0.9, "Zr 4d": 0.83, "In 5s": 0.023, "In 5p": 0.17}}, "ground_state": {"method": "r²SCAN", "program": "our DFT code", "energy_above_hull_meV_per_atom": 1, "magnetic_order": "none"}, "notes_on_the_results": {"notes": ["Within 1.5 eV of the Fermi level the density of states, per eV and atom and averaged over about 0.1 eV, is highest (0.95) at −0.75 eV. It stays above half of that from −1.28 to +0.42 eV. Within 1.5 eV of the Fermi level it is lowest (0.41) at +0.60 eV."]}, "run_times": {"this_property": ["Our DFT code, r²SCAN single point with density of states (4 atoms, 8×8×8 k-mesh, 15×15×15 k-mesh for the density of states): 30 s on 4 vCPUs (AMD EPYC)."]}}